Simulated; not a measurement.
{"formula": "SrCa2O3", "space_group": "P-3m1", "property": "point defect", "of": {"defect": "La on Ca's site"}, "method": {"name": "r²SCAN supercell at one k-point, searched from several starting structures in PBEsol, relaxed in VASP, given its energies by single points in our DFT code, corrected for its size, and set against HSE06's band edges", "program": "VASP 6.6.1 for the supercells' structures, with our DFT code for their energies, our DFT code for the band edges and the permittivity, and pydefect 0.10.1 for the correction", "known_error": "Twenty donors' levels were 0.15 eV from measured ones on average, but the seven deeper than 0.1 eV were 0.4 off and the worst 1.4; formation energies were 0.5 eV off for Schottky and Frenkel pairs, nearly all in halides, and a like calculation of neutral oxygen vacancies was 0.8 eV off. All those tests but the oxygen vacancies' had VASP's energies for the supercells, and not our DFT code's. The cells weren't relaxed again in our DFT code, which would usually change the energies only slightly."}, "notes": ["Charges from +1 to −1 were calculated, in a supercell of 54 atoms whose images lie 10.4 Å apart. There, at one mean-value k-point, away from Γ, VASP relaxed nine defect structures with PBEsol, and then, with r²SCAN, the best at each charge that the defect held. A relaxation stops, often at its first step in the second functional, once it is predicted to gain under 4 meV more in the first or 8 meV in the second, and that gain is counted. One that runs out of steps may have up to 50 meV left. The size correction (after Kumagai and Oba) uses a static permittivity of 15.2 to 15.3 by axis.", "The remaining notes are on the crystal's structure and ground state.", "The gap in r²SCAN is typically 20 to 30% too narrow, by our tests."], "caution": "Some of these results are doubtful; see the notes after them.", "values": {"host_band_gap_eV": 5.0, "stable_charges": [1, 0], "further_charges_may_be_stable": true, "transition_levels": [{"charges": "+1/0", "above_valence_band_eV": 4.97, "below_conduction_band_eV": 0.03, "kind": "shallow donor"}], "formation_energy_with_fermi_level_at_valence_band_top_eV": {"+1": -3.85, "0": 1.12}, "formation_energy_with_fermi_level_in_mid_gap_eV": -1.35, "growth_for_these_energies": {"favours_the_defect": "most", "chemical_potentials_from_elements_at_0_K_eV": {"La": -0.28, "Ca": -0.49}, "in_equilibrium_with": ["the phases into which the crystal would decompose, in its place", "elemental Sr", "solid CaO from the Materials Project", "solid SrO from the Materials Project", "solid La₂O₃ from the Materials Project"]}}, "structure": {"cell": {"a": 3.474, "c": 8.536}, "sites": [["Sr", "1a", 0, 0, 0], ["Ca", "2d", "1/3", "2/3", 0.3401], ["O", "1b", 0, 0, 0.5], ["O", "2d", "1/3", "2/3", 0.8198]], "relaxed_in": "r²SCAN", "starting_structure": "a calculated one from the Open Quantum Materials Database"}, "ground_state": {"method": "r²SCAN", "program": "our DFT code", "energy_above_hull_meV_per_atom": 25, "magnetic_order": "none"}, "notes_on_the_results": {"notes": ["Aligned by the mean electrostatic potential, HSE06's valence-band top lies 0.73 eV below r²SCAN's, and its conduction-band bottom 0.35 eV above r²SCAN's, whose gap is 3.92 eV with the supercell's settings. Unless it is said below, a deep level stays put while those edges move, so its depth changes by that edge's shift.", "The formation energies and levels are from single points in our DFT code with r²SCAN, at the same k-point, on the structures that VASP relaxed: the perfect cell's and the defect's at a charge of +1. The elements' energies are our DFT code's too, as the chemical potentials are. The structures, the spins, the orbitals that decide which states count and the band masses are VASP's. So are r²SCAN's own gap and band edges above.", "The level (+1/0) is shallow: no deeper state of its electron was found by a search that began in PBEsol, and a hydrogen-like model with a calculated band mass of 0.55 free-electron masses binds it by roughly 0.032 eV.", "At a charge of +1, it has 6 O at 2.43 Å, where Ca had 6 O at 2.43 Å.", "These energies put the crystal 25 meV per atom above its competing phases of other formulas, which is within the functional's error, so it is taken as level with them, which narrows the chemical potentials' range or fixes them.", "Where La has a partly filled d or f shell, its levels are less sure, since r²SCAN misplaces such a shell. At a charge of −1 the extra electrons spread widely from each of the search's usual starting structures that settled in PBEsol, whose conduction band lies too low. So three distorted starting structures were relaxed again at a k-point where that band lies 0.56 eV higher. None gave a settled structure with those electrons localised in the gap. A DX centre isn't ruled out.", "O₂ is taken as no richer than at 1000 K and 1 bar, and all else is at 0 K. With the Fermi level less than 3.85 eV above the valence-band top its energy is below zero, so it would form until it had pushed the Fermi level back.", "Only the nearest neighbours are listed, so longer bonds may be left out. HSE06 often makes so wide a gap too narrow, by a few tenths of an eV or, in the widest, by over 2 eV, so levels may lie further from one edge or both than is given, and one just inside the true gap may be missed. The edges' error also passes into the formation energies of charged states, and of those with a shallow or localised carrier."]}, "run_times": {"this_property": ["Our DFT code, r²SCAN single point (6 atoms, 144 k-points): 4 s on 4 vCPUs (AMD EPYC).", "Our DFT code, HSE06 single point with band energies (6 atoms, 81 k-points, bands at 1 k-point): 15 s on 16 vCPUs (AMD EPYC).", "Our DFT code, r²SCAN single point with band energies (6 atoms, 243 k-points, bands at 4 k-points): 5 s on 4 vCPUs (AMD EPYC).", "Our DFT code, r²SCAN DFPT Γ-point phonons, permittivity and Born charges with their ground state (6 atoms, 144 k-points, further k-points of its own for the field's response): 31 s on 4 vCPUs (AMD EPYC).", "pydefect, finite-size charge corrections, 9 runs: 2 s each on 4 vCPUs (AMD EPYC), summing to 18 s.", "Our DFT code, r²SCAN single point, 2 runs (54 atoms, 1 k-point): 16 s (charged cell) and 48 s on 4 vCPUs (Intel Xeon).", "Its runs, timed or not, include those on the perfect crystal, and any on an element, but not those behind its hull of competing phases."]}}